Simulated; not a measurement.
{"series": "H in the O vacancy → the vacancy + H on a nearby anion, in a cell of charge +1, at the vacancy that O227 leaves in a stack of monoclinic HfO₂(001) on amorphous SiO₂, and in stacks of the same bonding, by the share of Zr among Hf and Zr", "what_changes": "the share of Zr among Hf and Zr", "about": "These values are gathered from the members' own records, and the series may have further members that aren't given here. A pair of members is compared in the methods that have both. The methods disagree on it if two put it in opposite orders, each by more than any stated margin, and it's otherwise too close to tell if one is within that margin. Signs are counted likewise. A percentage is null where the mean size is within the margin. Agreement between methods doesn't show that they're right.", "quantities": [{"quantity": "the barrier from the start, in eV", "methods_and_checks": ["Plane-wave PAW DFT, with waves that fade out about a cutoff of 510 eV and end at 561, the one k-point (¼, ¼, ¼) and 0.01 eV of Gaussian smearing. A learned potential proposed each route, and r²SCAN and HSE06 each relaxed its ends and its elastic band, unless a member's note says otherwise. The other hybrids are single points on HSE06's path, and the other functionals on r²SCAN's. Each member has its own lowest route, so the partner atoms can differ, as well as what the series changes. A route has a start and an end. Each is this route's own local minimum, with the reactants or the products side by side, and their lowest form can lie well under it. Against 10 measured activation energies of H₂'s reaction with dangling bonds and of the H's loss, with zero-point terms, HSE06 was 0.35 eV off on average (16% of their size). That missed our marks, but beat predicting no change between like cases. The others' mean misses were: HISS 0.36 eV (17%), r²SCAN 0.39 eV (18%). At the Si and Ge of a channel, its barriers counted from H₂ in the gas were on average 0.33 eV too low (21%), and its energies to free an H atom 0.48 eV too high (18%). Some of the measured barriers count from H₂ dissolved in the oxide, which could move that first error by 0.1 eV (6%) either way. Those are all in Si, SiGe, SiC or SiO₂, and no other material's, passivant's or step's energy was checked."], "members": [{"member": "0%: a vacancy of O, with monoclinic HfO₂", "note": "In HSE06 the program warned that an end may lie above its minimum, which would make the barrier from it too low. In HSE06 the path dips at least 0.14 eV under its start on that side of the top, so the barrier from that dip is higher."}, {"member": "100%: a vacancy of O, with monoclinic ZrO₂"}]}, {"quantity": "the reverse barrier, in eV", "methods_and_checks": ["Plane-wave PAW DFT, with waves that fade out about a cutoff of 510 eV and end at 561, the one k-point (¼, ¼, ¼) and 0.01 eV of Gaussian smearing. A learned potential proposed each route, and r²SCAN and HSE06 each relaxed its ends and its elastic band, unless a member's note says otherwise. The other hybrids are single points on HSE06's path, and the other functionals on r²SCAN's. Each member has its own lowest route, so the partner atoms can differ, as well as what the series changes. A route has a start and an end. Each is this route's own local minimum, with the reactants or the products side by side, and their lowest form can lie well under it. Against 10 measured activation energies of H₂'s reaction with dangling bonds and of the H's loss, with zero-point terms, HSE06 was 0.35 eV off on average (16% of their size). That missed our marks, but beat predicting no change between like cases. The others' mean misses were: HISS 0.36 eV (17%), r²SCAN 0.39 eV (18%). At the Si and Ge of a channel, its barriers counted from H₂ in the gas were on average 0.33 eV too low (21%), and its energies to free an H atom 0.48 eV too high (18%). Some of the measured barriers count from H₂ dissolved in the oxide, which could move that first error by 0.1 eV (6%) either way. Those are all in Si, SiGe, SiC or SiO₂, and no other material's, passivant's or step's energy was checked."], "members": [{"member": "0%: a vacancy of O, with monoclinic HfO₂", "note": "In HSE06 the program warned that an end may lie above its minimum, which would make the barrier from it too low. In HSE06 the path dips at least 0.14 eV under its start on that side of the top, so the barrier from that dip is higher.", "HSE06": 0.63, "HISS": 0.72, "r²SCAN": 0.58}, {"member": "100%: a vacancy of O, with monoclinic ZrO₂", "HSE06": 0.64, "HISS": 0.72, "r²SCAN": 0.61}], "agreement": {"margin": 0.05, "all methods": {"on_each_member's_sign": {"agree": 2, "disagree": 0}, "on_each_pair's_order": {"agree": 0, "disagree": 0, "too_close_to_tell": 1}}, "HISS against HSE06": {"on_each_member's_sign": {"agree": 2, "disagree": 0}, "on_each_pair's_order": {"agree": 0, "disagree": 0, "too_close_to_tell": 1}, "mean_difference": 0.085, "mean_absolute_difference_as_percent_of_the_mean_size": 13.4, "mean_absolute_difference_in_changes_between_members_as_percent_of_their_mean_size": null}, "r²SCAN against HSE06": {"on_each_member's_sign": {"agree": 2, "disagree": 0}, "on_each_pair's_order": {"agree": 0, "disagree": 0, "too_close_to_tell": 1}, "mean_difference": -0.04, "mean_absolute_difference_as_percent_of_the_mean_size": 6.3, "mean_absolute_difference_in_changes_between_members_as_percent_of_their_mean_size": null}}}, {"quantity": "the reaction energy, in eV", "methods_and_checks": ["Plane-wave PAW DFT, with waves that fade out about a cutoff of 510 eV and end at 561, the one k-point (¼, ¼, ¼) and 0.01 eV of Gaussian smearing. A learned potential proposed each route, and r²SCAN and HSE06 each relaxed its ends and its elastic band, unless a member's note says otherwise. The other hybrids are single points on HSE06's path, and the other functionals on r²SCAN's. Each member has its own lowest route, so the partner atoms can differ, as well as what the series changes. A route has a start and an end. Each is this route's own local minimum, with the reactants or the products side by side, and their lowest form can lie well under it. Against 10 measured activation energies of H₂'s reaction with dangling bonds and of the H's loss, with zero-point terms, HSE06 was 0.35 eV off on average (16% of their size). That missed our marks, but beat predicting no change between like cases. The others' mean misses were: HISS 0.36 eV (17%), r²SCAN 0.39 eV (18%). At the Si and Ge of a channel, its barriers counted from H₂ in the gas were on average 0.33 eV too low (21%), and its energies to free an H atom 0.48 eV too high (18%). Some of the measured barriers count from H₂ dissolved in the oxide, which could move that first error by 0.1 eV (6%) either way. Those are all in Si, SiGe, SiC or SiO₂, and no other material's, passivant's or step's energy was checked."], "members": [{"member": "0%: a vacancy of O, with monoclinic HfO₂", "note": "In HSE06 the program warned that an end may lie above its minimum, which would make the barrier from it too low. In HSE06 the path dips at least 0.14 eV under its start on that side of the top, so the barrier from that dip is higher.", "HSE06": 1.52, "HISS": 1.69, "r²SCAN": 1.62}, {"member": "100%: a vacancy of O, with monoclinic ZrO₂", "HSE06": 1.79, "HISS": 1.95, "r²SCAN": 1.83}], "agreement": {"margin": 0.05, "all methods": {"on_each_member's_sign": {"agree": 2, "disagree": 0}, "on_each_pair's_order": {"agree": 1, "disagree": 0}}, "HISS against HSE06": {"on_each_member's_sign": {"agree": 2, "disagree": 0}, "on_each_pair's_order": {"agree": 1, "disagree": 0}, "mean_difference": 0.165, "mean_absolute_difference_as_percent_of_the_mean_size": 10.0, "mean_absolute_difference_in_changes_between_members_as_percent_of_their_mean_size": 3.7}, "r²SCAN against HSE06": {"on_each_member's_sign": {"agree": 2, "disagree": 0}, "on_each_pair's_order": {"agree": 1, "disagree": 0}, "mean_difference": 0.07, "mean_absolute_difference_as_percent_of_the_mean_size": 4.2, "mean_absolute_difference_in_changes_between_members_as_percent_of_their_mean_size": 22.2}}}]}